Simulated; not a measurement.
{"formula": "CaMg6Zr", "space_group": "P4/mmm", "property": "magnetic moments under pressure", "method": {"name": "r²SCAN, from cells of slightly less and more volume with the shape and atoms relaxed, at 0 K", "program": "dft", "known_error": "In our tests of r²SCAN on three strongly magnetic metals, the net moment's fall with pressure was within 12% of the measured one in two of them, but three times too small in YFe₂, and in 29 crystals whose d ln m/d ln V was 1 or more, another meta-GGA found no magnetic order in half, and typically differed by a factor of two in the rest."}, "notes": ["The remaining notes are on the crystal's structure and ground state.", "r²SCAN can give a metal moments that are too large, or that the real one lacks, and can choose the wrong order."], "caution": "The crystal's structure or ground state is in some doubt; see the notes after the results.", "structure": {"cell": {"a": 6.497, "c": 4.608}, "sites": [["Ca", "1a", 0, 0, 0], ["Mg", "2f", 0, 0.5, 0], ["Mg", "4k", 0.2629, 0.2629, 0.5], ["Zr", "1c", 0.5, 0.5, 0]], "relaxed_in": "r²SCAN", "starting_structure": "a calculated one from the Alexandria database"}, "values": {"log_moment_slope_with_log_volume": 0.37, "hydrostatic_bulk_modulus_GPa": 40.9}, "ground_state": {"method": "r²SCAN", "program": "dft", "energy_above_hull_meV_per_atom": 66, "magnetic_order": "antiferromagnetic"}, "notes_on_the_results": {"notes": ["With 2% less and more volume (steps of 0.02 in ln V), and the shape and atoms relaxed, in the same magnetic order, the pressure changes by +0.85 and −0.79 GPa, which is a bulk modulus of 40.9 GPa. Each 1% of volume changes a by 0.38% and c by 0.23%.", "The integral of the spin density's size, which is 0.36 μB per atom, changes by −0.73% when squeezed and by +0.74% when stretched, so d ln m/d ln V is 0.37.", "The remaining notes are on the crystal's structure and ground state.", "Learned potentials relaxed some other structures of this formula and put them higher, and DFT didn't calculate them, so one may still be lower."]}, "run_times": {"this_property": ["r²SCAN relaxation in a fixed cell, 7 runs (16 atoms, 256 k-points, spin-polarised): from 14 s (1 step) to 37 s (3 steps) on 16 vCPUs (AMD EPYC), summing to 2.4 min."]}}